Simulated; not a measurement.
{"formula": "C16H14O10", "space_group": "P-1", "property": "Bader charges", "method": {"name": "r²SCAN+rVV10, with Bader's analysis of the density", "program": "our DFT code", "known_error": "In our tests on over 100 crystals, our DFT code's and VASP's mean charges of an element differed by 0.01 e in the median, and by about 0.3 e at most, in perchlorates, where our DFT code's match a calculation with all the electrons."}, "notes": ["Sites are numbered by element in the order of the structure's list, and are given only where an element's atoms differ by 0.05 e or more.", "A Bader charge is not an oxidation state: in a salt it's usually smaller, and in an alloy it also counts how the atoms share the space.", "Our own script averages the atoms' charges, and gives any maximum of the density on a bond between two like atoms of a non-metal or metalloid to those atoms.", "The remaining notes are on the crystal's structure and ground state.", "In a crystal of molecules, the gap in r²SCAN+rVV10 was typically 35 to 45% narrower than by G₀W₀ in our tests."], "caution": "The crystal's structure or ground state is in some doubt; see the notes after the results.", "structure": {"cell": {"a": 6.083, "b": 5.791, "c": 10.896, "alpha": 91.76, "beta": 92.79, "gamma": 112.65}, "sites": [["C", "2i", 0.0141, 0.1198, 0.1651], ["C", "2i", 0.037, 0.7387, 0.6265], ["C", "2i", 0.0476, 0.9247, 0.9618], ["C", "2i", 0.0768, 0.7411, 0.7625], ["C", "2i", 0.203, 0.8226, 0.0132], ["C", "2i", 0.2266, 0.633, 0.8162], ["C", "2i", 0.2886, 0.6781, 0.9417], ["C", "2i", 0.2991, 0.4545, 0.745], ["H", "2i", 0.1304, 0.0426, 0.2107], ["H", "2i", 0.1942, 0.311, 0.5047], ["H", "2i", 0.2574, 0.852, 0.1103], ["H", "2i", 0.267, 0.8172, 0.3872], ["H", "2i", 0.4014, 0.595, 0.9854], ["H", "2i", 0.4638, 0.6918, 0.2617], ["H", "2i", 0.5198, 1.0105, 0.3669], ["O", "2i", 0.1794, 0.3325, 0.6533], ["O", "2i", 0.2036, 0.7953, 0.5589], ["O", "2i", 0.1853, 0.3149, 0.4131], ["O", "2i", 0.3792, 0.8804, 0.3236], ["O", "2i", 0.4906, 0.4305, 0.7917]], "relaxed_in": "r²SCAN+rVV10", "starting_structure": "a measured one from the Crystallography Open Database"}, "values": {"mean_charges_e": {"C": 0.41, "H": 0.41, "O": -1.24}, "charges_of_unlike_sites_e": {"C1": -0.01, "C2": 1.69, "C3": -0.01, "C4": -0.01, "C5": -0.02, "C6": -0.01, "C7": -0.01, "C8": 1.69, "H1": 0.11, "H2": 0.66, "H3": 0.09, "H4": 0.63, "H5": 0.09, "H6": 0.66, "H7": 0.63, "O1": -1.26, "O2": -1.25, "O3": -1.21, "O4": -1.24, "O5": -1.24}, "mean_basin_volumes_Å3": {"C": 8.8, "H": 3.2, "O": 16.5}}, "ground_state": {"method": "r²SCAN+rVV10", "program": "our DFT code", "energy_above_hull_meV_per_atom": 139, "magnetic_order": "none"}, "notes_on_the_results": {"notes": ["The remaining notes are on the crystal's structure and ground state.", "The crystal's relaxation moved far from the starting structure.", "Its volume ends 9% smaller and its cell's b ends 13% shorter than in the measured structure from which it began. The calculation leaves out thermal and zero-point expansion."]}, "run_times": {"this_property": ["Our DFT code, r²SCAN+rVV10 single point with Bader charges (40 atoms, 120 k-points): 27 s on 16 vCPUs (AMD EPYC)."]}}